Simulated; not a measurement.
{"formula": "RbTlS2", "space_group": "I4/mcm", "property": "Bader charges", "method": {"name": "r²SCAN+rVV10, with Bader's analysis of the density", "program": "our DFT code", "known_error": "In our tests on over 100 crystals, our DFT code's and VASP's mean charges of an element differed by 0.01 e in the median, and by about 0.3 e at most, in perchlorates, where our DFT code's match a calculation with all the electrons."}, "notes": ["A Bader charge is not an oxidation state: in a salt it's usually smaller, and in an alloy it also counts how the atoms share the space.", "Our own script averages the atoms' charges, and gives any maximum of the density on a bond between two like atoms of a non-metal or metalloid to those atoms.", "The values leave out spin–orbit coupling.", "The remaining notes are on the crystal's structure and ground state.", "The gap in r²SCAN+rVV10 is typically 20 to 30% too narrow, by our tests."], "values": {"mean_charges_e": {"Rb": 0.81, "Tl": 0.91, "S": -0.86}, "mean_basin_volumes_Å3": {"Rb": 25.0, "Tl": 23.0, "S": 31.0}}, "structure": {"cell": {"a": 7.952, "c": 6.951}, "sites": [["Rb", "4a", 0, 0, 0.25], ["Tl", "4b", 0, 0.5, 0.25], ["S", "8h", 0.1685, 0.6685, 0]], "relaxed_in": "r²SCAN+rVV10", "starting_structure": "a calculated one from the Alexandria database"}, "ground_state": {"method": "r²SCAN+rVV10", "program": "our DFT code", "energy_above_hull_meV_per_atom": 0, "magnetic_order": "none"}, "run_times": {"this_property": ["Our DFT code, r²SCAN+rVV10 single point with Bader charges (8 atoms, 192 k-points): 14 s on 4 vCPUs (Intel Xeon)."]}}